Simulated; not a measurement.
{"formula": "Mg3TiNi2", "space_group": "Fd-3m", "property": "vacancy", "of": {"defect": "Ti vacancy", "ends_as": "Ni on Ti's site, 4.1 Å from a vacancy of Ni", "charge": 0}, "method": {"name": "r²SCAN supercell, relaxed in a fixed cell", "program": "dft", "known_error": "In 25 pure metals the vacancy's energy was 0.3 eV from the measured one on average and up to 1.1 eV off; no alloy or metallic compound was checked, and of magnetic compounds only two oxides, whose O vacancies were 0.3 and 0.9 eV too high."}, "notes": ["It is in a supercell of 96 atoms that repeats every 11.6 Å.", "In the compound the chemical potential of Ti is at most its element's, and wherever it is lower, the vacancy costs less by as much."], "structure": {"origin_choice": 2, "cell": {"a": 11.562}, "sites": [["Mg", "48f", 0.4325, 0.125, 0.125], ["Ti", "16c", 0, 0, 0], ["Ni", "32e", 0.2043, 0.2043, 0.2043]], "relaxed_in": "r²SCAN", "starting_structure": "a calculated one from the Materials Project"}, "values": {"formation_energy_with_its_atom_put_in_its_element_eV": 2.38, "the_same_with_no_atom_moved_eV": 3.1, "element_as": "ω-Ti (space group P6/mmm, lower in r²SCAN than its usual form)", "change_of_net_moment_muB": 0.0}, "ground_state": {"method": "r²SCAN", "program": "dft", "energy_above_hull_meV_per_atom": 0, "magnetic_order": "none"}, "notes_on_the_results": {"notes": ["Relaxing moves the nearest atoms: 6 Ni by 0.05 Å inwards on average; 6 Mg by 0.10 Å inwards. One Ni atom moves into the empty site and leaves its own, so the defect is an antisite, 4.1 Å from a vacancy of Ni. The distances that shorten by 0.4 Å or more, to under 3.6 Å, are 3 Ni–Ni from 6.25 to 2.43 Å, 3 Mg–Ni from 5.39 to 2.84 Å and 3 Mg–Ni from 4.66 to 2.84 Å.", "A learned potential (PET-OMat) gave DFT its first guess, and found no other low minimum by pushing the atoms around this vacancy. The potential also relaxed nearby atoms of other elements into the empty site. Only its lowest result was a further starting structure for DFT, with one Ni moved in from 4.1 Å away, though the nearest Ni lies at 2.5 Å. That led to the lowest form. A form with the site still empty could persist behind a barrier, which wasn't calculated. Such a search can miss a still lower form. Also relaxed: the same site from its first guess, 0.60 eV higher (its largest move is Mg's 0.10 Å)."]}, "run_times": {"this_property": ["The learned potential PET-OMat, relaxations of a supercell with a vacancy (95 atoms, 1 defect position): 54 s on 16 vCPUs (AMD EPYC).", "r²SCAN relaxation in a fixed cell (95 atoms, 3×3×3 k-mesh, 4 steps): 54 s on 16 vCPUs (AMD EPYC).", "r²SCAN single point, 5 runs: from 11 s (24 atoms, 500 k-points) to 2.0 min (95 atoms, 5×5×5 k-mesh) on 16 vCPUs (AMD EPYC), summing to 5.5 min.", "r²SCAN single point (24 atoms, 108 k-points): 15 s on 4 vCPUs (AMD EPYC).", "r²SCAN relaxation in a fixed cell, 2 runs (3×3×3 k-mesh, 5 steps): 2.2 min (95 atoms) and 3.7 min (96 atoms) on 16 vCPUs (Intel Xeon).", "r²SCAN single point, 3 runs (95 atoms): from 3.0 min (3×3×3 k-mesh, spin-polarised) to 9.4 min (5×5×5 k-mesh) on 16 vCPUs (Intel Xeon), summing to 16 min.", "Together these used 7.8 vCPU-hours.", "Its runs, timed or not, include those on the perfect crystal, but not any shared ones behind its element's energy.", "Besides those, the learned potential PET-OMat, relaxations with an atom of another element moved into the empty site: 14 min on 16 vCPUs (AMD EPYC), for 64 vacancies at once."]}}